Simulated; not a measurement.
{"material": "amorphous Ta₈₂Ti₁₈ oxide", "nominal_atomic_percent": {"O": 70.67, "Ta": 24.05, "Ti": 5.28}, "how_its_cells_were_made": "The learned potential PET-MAD-S 1.6 cooled 6 melts of about 100 atoms (starting temperature 4000 to 4300 K) at 89 to 94 K/ps, with its pressure corrected to DFT's, to 45% of their starting temperature, and then to 300 K in a few ps. VASP, in r²SCAN+rVV10 without spin, then relaxed each glass's atoms and volume at 0 K. Springs kept the hot anions from pairing. So fast a quench leaves more disorder than a real glass has, and the composition may really crystallise or unmix.", "cells": 6, "density": {"method": "The volume that VASP's r²SCAN+rVV10 gave after the learned potential's quench.", "known_error": "It was 4% from the measured density (root mean square) in 45 oxide glasses and dense films.", "g_per_cm3": 6.95}, "thermal_conductivity": {"method": "Calculated by the harmonic theory of Allen and Feldman, in r²SCAN+rVV10 without spin, by our plane-wave PAW DFT code. That relaxed each cell's atoms again at its volume, to 0.003 eV/Å, and found its force constants by perturbation theory, at 500 eV and Γ. They were interpolated to 4×4×4 wavevectors, with the long-ranged forces of the Born charges. A mode's diffusivity sums its couplings to the others by the heat flux, and we gave that sum's delta function a Gaussian's standard deviation of 1.1 to 1.2 meV, which is four spacings of the lower half of the modes. The modes have Bose–Einstein statistics, and the structure is frozen at every temperature. Anharmonicity, the long free paths of sound waves, any electrons' heat and a film's interfaces are left out.", "known_error": "It usually reads low, and it failed its check on films. For about 55 bulk oxide glasses at room temperature, it gave a median 0.8 of the measured value, and 0.65 to 1.1 for eight in ten. About a quarter of those were measured as diffusivities, which we multiplied by our own heat capacities. For 19 oxide and nitride films the median was 0.8 too, but that range was 0.5 to 1.6, and it predicted the changes between one laboratory's films no better than assuming none. In–Zn and In–Ga–Zn oxides read 0.45 to 0.75, and no oxide of Hf or Zr could be checked. Other temperatures are nearly unchecked, and the cold values can be much lower still, as Si₃N₄'s was at 100 K.", "numerical_tests": "In tests on three to fourteen oxide cells each, other k-points, a higher cutoff or HSE06 moved the value at 300 K by under 2%. Twice the atoms moved Al₂O₃'s by 2%, and SiO₂'s by −1 ± 8%. VASP's force constants, with our own sum, agreed within 3% in two cells.", "cautions": ["Some of these results are doubtful; see the notes after them."], "at_300_k_w_per_m_k": 0.694, "its_standard_error_over_the_cells": 0.02, "by_cell_at_300_k_w_per_m_k": {"1": 0.737, "2": 0.697, "3": 0.703, "4": 0.639, "5": 0.642, "6": 0.744}, "thermal_diffusivity_at_300_k_mm2_per_s": 0.313, "by_temperature_w_per_m_k": {"100 K": 0.36, "150 K": 0.486, "200 K": 0.577, "250 K": 0.644, "300 K": 0.694, "400 K": 0.76, "500 K": 0.799, "600 K": 0.823}, "notes_on_the_results": {"cautions": ["In cells 1 and 5, some interpolated modes away from Γ are imaginary, and are left out."]}}, "minimum_thermal_conductivity": {"method": "Cahill and Pohl's formula, for comparison, with the speeds of sound from Voigt's averages of VASP's r²SCAN+rVV10 elastic constants. For those a learned potential proposed how the ions follow a strain.", "known_error": "For about 75 oxides and nitrides, the value at 300 K was a median 1.0 times the measured one, and 0.7 to 1.6 for eight in ten. Such cells' Young's moduli average about a fifth under the measured ones, so the speeds are probably a tenth low.", "longitudinal_and_transverse_speeds_km_per_s": [3.96, 2.24], "at_300_k_w_per_m_k": 0.76, "at_high_temperature_w_per_m_k": 0.82}, "thermodynamics": {"method": "Our harmonic sums over the same r²SCAN+rVV10 modes of our DFT code, at constant volume.", "known_error": "They weren't checked against measurements. They leave out anharmonicity, expansion, the glass transition and the configurational entropy.", "heat_capacity_j_per_g_k": {"100 K": 0.136, "150 K": 0.2, "200 K": 0.251, "250 K": 0.289, "300 K": 0.319, "400 K": 0.358, "500 K": 0.381, "600 K": 0.395}, "vibrational_entropy_at_300_k_j_per_k_and_mole_of_atoms": 19.9, "zero_point_energy_mev_per_atom": 72.4}, "vibrations": {"method": "Our sums over the same harmonic r²SCAN+rVV10 modes and Allen–Feldman diffusivities of our DFT code, with the cells pooled. A participation ratio is 1 where all atoms share a mode's energy equally.", "known_error": "They weren't checked against measurements. In four cells of various glasses, VASP's wavenumbers agreed within about 5 cm⁻¹ (root mean square). So small a cell describes the lowest band poorly, and overstates a localised mode's participation ratio.", "columns": ["per cent of the modes", "their mean diffusivity in mm²/s", "per cent of the conductivity at 300 K", "their mean participation ratio at Γ", "per cent of the infrared intensity at Γ, by the Born charges of every cell"], "by_wavenumber_per_cm": {"0 to 100": [10.7, 0.514, 23.7, 0.25, 0.7], "100 to 200": [17.0, 0.341, 24.1, 0.36, 4.0], "200 to 300": [16.2, 0.305, 19.0, 0.4, 11.9], "300 to 400": [13.7, 0.281, 13.3, 0.36, 13.5], "400 to 500": [12.2, 0.204, 7.5, 0.28, 11.9], "500 to 600": [8.4, 0.178, 3.8, 0.2, 16.7], "600 to 700": [9.1, 0.217, 4.0, 0.21, 26.7], "700 to 800": [3.9, 0.217, 1.4, 0.19, 8.2], "800 to 900": [4.2, 0.39, 2.1, 0.23, 4.1], "900 to 1000": [4.0, 0.233, 0.9, 0.14, 2.0], "1000 to 1100": [0.7, 0.063, 0.0, 0.07, 0.3]}}, "dielectric_response": {"method": "Perturbation theory in r²SCAN+rVV10 by our DFT code, on a shifted 2×2×2 mesh, with the ions' part from the harmonic modes at Γ. One soft mode can dominate that part in a cell, so these are medians over every cell.", "known_error": "These weren't themselves checked against measurements. In 356 oxide cells both constants were a median 2% above those of a method in VASP, whose static constant erred by about 25% against measured oxides. That one was 1.6 to 1.8 times too high for five of nine films with much La or Zr, and only 0.4 to 0.6 of the four highest measured constants, those of Nb₂O₅, SrTa₂O₆, LaLuO₃ and a bismuth borate.", "electronic_dielectric_constant": 4.47, "static_dielectric_constant": 20.3, "mean_born_charges_e": {"O": -2.52, "Ta": 6.28, "Ti": 5.16}}, "run_times": ["r²SCAN+rVV10 relaxation, perturbation theory with a field and Allen–Feldman sums in our DFT code, 6 runs (99 to 102 atoms): 573 to 710 s each on 16 vCPUs (AMD EPYC)."]}